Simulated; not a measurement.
{"formula": "BaSn2F10", "space_group": "C2/c", "property": "band gap under pressure", "method": {"name": "r²SCAN, from cells of slightly less and more volume with the shape and atoms relaxed, at 0 K", "program": "dft", "known_error": "In our tests of r²SCAN on nine mostly stiff crystals without moments, the gap's dE/d ln V was on average 1.0 eV from the measured one and its dE/dP 7 meV per GPa, though a soft crystal's error per GPa can be many times that."}, "notes": ["The slopes leave out spin–orbit coupling, which can change them.", "The remaining notes are on the crystal's structure and ground state.", "The gap of a halide in r²SCAN is typically 25 to 35% too narrow, by our tests."], "caution": "Some of these results are doubtful; see the notes after them.", "structure": {"cell": {"a": 14.155, "b": 5.079, "c": 11.171, "beta": 112.46}, "sites": [["Ba", "4e", 0, -0.0512, 0.25], ["Sn", "8f", 0.176, 0.4766, 0.6155], ["F", "8f", 0.0953, 0.154, 0.5707], ["F", "8f", 0.1195, 0.3533, 0.9488], ["F", "8f", 0.0715, 0.3936, 0.1757], ["F", "8f", 0.1949, 0.1256, 0.3934], ["F", "8f", 0.241, 0.3066, 0.7981]], "relaxed_in": "r²SCAN", "starting_structure": "a calculated one from the Open Quantum Materials Database"}, "values": {"gap_slope_with_pressure_meV_per_GPa": -10.4, "gap_slope_with_log_volume_eV": 0.35, "least_direct_gap_slope_with_log_volume_eV": 0.35, "hydrostatic_bulk_modulus_GPa": 33.4}, "ground_state": {"method": "r²SCAN", "program": "dft", "energy_above_hull_meV_per_atom": 2, "band_gap_eV": 5.48, "band_gap_with_spin_orbit_eV": 5.48, "magnetic_order": "none"}, "notes_on_the_results": {"notes": ["With 2% less and more volume (steps of 0.02 in ln V), and the shape and atoms relaxed, the pressure changes by +0.72 and −0.62 GPa, which is a bulk modulus of 33.4 GPa. Each 1% of volume changes a by 0.23%, b by 0.45% and c by 0.37%, and the angles too.", "The r²SCAN gap changes by −9 meV when squeezed and by +5 meV when stretched, so dE/d ln V is 0.35 eV and dE/dP is −10.4 meV per GPa. The two sides differ, so that slope is rough.", "The gap stays direct, so the least direct gap has nearly the same slope.", "A slope of under 1 eV in the volume is within the method's error, so even its sign is unsure.", "The remaining notes are on the crystal's structure and ground state.", "The crystal's relaxation moved far from the starting structure."]}, "run_times": {"this_property": ["r²SCAN relaxation in a fixed cell, 7 runs (26 atoms, 120 k-points): from 12 s (3 steps) to 48 s (5 steps) on 16 vCPUs, summing to 3.3 min.", "r²SCAN single point with band energies, 3 runs (26 atoms, 30 k-points, bands at 38 k-points): 6 to 8 s each on 16 vCPUs (AMD EPYC), summing to 22 s.", "Together these used 59 vCPU-minutes."]}}